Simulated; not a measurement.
{"formula": "Ag(NH3)Br", "space_group": "P2_1/m", "property": "refractive index and optical absorption", "method": {"name": "r²SCAN+rVV10 by independent particles, moved to HSE06's gap, without excitons, local fields, phonons or spin–orbit coupling", "program": "dft", "known_error": "In our tests on 54 crystals with direct gaps over 1.2 eV, it missed the refractive index measured below the gap by 3% on average, while Abbe numbers were about a quarter too high, and absorption near the edge was often only half the measured."}, "notes": ["Local fields would lower the index and the absorption most for light polarised perpendicular to its layers. In our tests on four layered semiconductors, that index less the one within the layers was 0.2 to 0.6 too high, so a large birefringence may be half the real one, and a small one many times too small or of the wrong sign.", "The onsets share the error of HSE06's gap. In our tests on 80 compounds of Cu or Ag, HSE06 missed the measured gap by 0.35 eV on average, and was usually too narrow.", "The remaining notes are on the crystal's structure and ground state.", "r²SCAN+rVV10 puts Cu's and Ag's filled d levels too high, so such a compound's gap is typically 0.6 to 1.1 eV too narrow, and can close."], "structure": {"cell": {"a": 4.172, "b": 5.734, "c": 6.741, "beta": 96.37}, "sites": [["Ag", "2e", 0.1591, 0.25, 0.0269], ["N", "2e", 0.9575, 0.25, 0.3127], ["H", "2e", 0.1343, 0.25, 0.4298], ["H", "4f", 0.1835, 0.607, 0.674], ["Br", "2e", 0.5394, 0.25, 0.7561]], "relaxed_in": "r²SCAN+rVV10", "starting_structure": "a measured one from the Crystallography Open Database"}, "values": {"refractive_index_at_long_wavelengths": 1.9, "electronic_permittivity": 3.6, "refractive_index_at_589_nm": 1.95, "refractive_index_at_589_nm_by_polarisation": {"along b": 1.93, "at 6° from c": 1.94, "nearly perpendicular to the bc plane": 1.97}, "birefringence_at_long_wavelengths": 0.032, "birefringence_at_589_nm": 0.037, "abbe_number": 27, "onset_of_direct_absorption_at_1_per_μm_eV": 3.88, "onset_above_band_gap_eV": 0.31, "onset_of_direct_absorption_at_10_per_μm_eV": 5.08, "direct_absorption_at_589_nm_per_μm": 0, "efficiency_of_an_ideal_solar_cell_0.5_μm_thick_by_direct_absorption_percent": 0.2}, "ground_state": {"method": "r²SCAN+rVV10", "program": "dft", "energy_above_hull_meV_per_atom": 64, "magnetic_order": "none"}, "notes_on_the_results": {"notes": ["Every transition is moved up by 0.86 eV, which makes the least direct gap 3.78 eV, as in HSE06. The band gap in HSE06 is 3.57 eV, and without phonons nothing is absorbed between the two.", "The transition across r²SCAN+rVV10's least direct gap, at Γ, is weak: its Kane energy 2|p|²/m is 0.44 eV, as a mean over polarisations. That is summed over the 2 transitions within about 0.03 eV of the lowest. The first transition at that point whose mean Kane energy is 1 eV or more lies 0.65 eV higher.", "Some polarisation reaches 1 per μm at 3.80 eV, and at 4.29 eV all of them do, a spread of 0.49 eV. The first polarisation lies nearly perpendicular to the bc plane and the last at 17° from c, 78° apart.", "Up to 11 eV, the mean ε₂, smoothed, has peaks of 5.1 at 7.2 eV and 4.9 at 8.4 eV."]}, "run_times": {"this_property": ["HSE06 single point with band energies (12 atoms, 72 k-points, bands at 5 k-points): 19 s on 16 vCPUs (AMD EPYC).", "r²SCAN+rVV10 single point with independent-particle optics, 2 runs (12 atoms, 112 k-points): 15 s (1 k-point for the optics, 20 empty bands) and 3.6 min (36 empty bands) on 4 vCPUs (AMD EPYC).", "Together these used 20 vCPU-minutes."]}}